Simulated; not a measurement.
{"formula": "HfO2", "space_group": "P2_1/c", "property": "effective masses", "method": {"name": "r²SCAN without spin–orbit coupling or phonons, as the bare bands' conductivity masses, averaged over each edge's carriers at 300 K", "program": "The DFT code and BoltzTraP2 26.3.1", "known_error": "In our tests against HSE06 with spin–orbit coupling, r²SCAN's mean masses were 8% off for the electrons of 12 semiconductors and 13% off for the holes of nine, which were mostly too light."}, "notes": ["A carrier's mass is the harmonic mean over directions.", "The distance to the next band is the least at one k-point, among the states within 0.1 eV of the edge.", "Coordinates of k are in the reciprocal axes of the conventional cell.", "The remaining notes are on the crystal's structure and ground state.", "The gap in r²SCAN is typically 20 to 30% too narrow, by our tests."], "structure": {"cell": {"a": 5.114, "b": 5.181, "c": 5.296, "beta": 99.49}, "sites": [["Hf", "4e", 0.2238, 0.0419, 0.2919], ["O", "4e", 0.0521, 0.7424, 0.5214], ["O", "4e", 0.4302, 0.1665, 0.6558]], "relaxed_in": "r²SCAN", "starting_structure": "a measured one from the Crystallography Open Database"}, "values": {"electron_mass_mₑ": 1.6, "electron_masses_by_direction_mₑ": {"at 12° from the normal to the bc plane": 1.1, "along b": 1.3, "at 12° from c": 5.2}, "electron_density_of_states_mass_mₑ": 1.9, "effective_density_of_conduction_states_at_300_K_per_cm3": 6.4e+19, "conduction_bottom_at": "zone-boundary point k = (0.5, 0, 0)", "distance_to_the_next_conduction_band_eV": 0.54, "hole_mass_mₑ": 2.5, "hole_masses_by_direction_mₑ": {"along b": 1.5, "along c": 2.2, "normal to the bc plane": 15}, "hole_density_of_states_mass_mₑ": 3.7, "effective_density_of_valence_states_at_300_K_per_cm3": 1.8e+20, "valence_top_at": "Γ", "distance_to_the_next_valence_band_eV": 0.14}, "ground_state": {"method": "r²SCAN", "program": "dft", "energy_above_hull_meV_per_atom": 0, "magnetic_order": "none"}, "run_times": {"this_property": ["r²SCAN single point with band energies (12 atoms, 72 k-points, bands at 111 k-points): 27 s on 4 vCPUs (Intel Xeon).", "r²SCAN single point with band energies, 4 runs (12 atoms, 72 k-points): from 14 s (bands at 261 k-points) to 22 s (bands at 293 k-points) on 16 vCPUs, summing to 71 s.", "BoltzTraP2, band interpolation and Boltzmann transport (12 atoms, 4 bands, 625 irreducible k-points): 8 s on 4 vCPUs (AMD EPYC).", "Together these used 21 vCPU-minutes."]}}